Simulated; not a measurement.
{"material": "P-62m TaN(10-11) on Cmcm ZrSi₂(010)", "family": "joints between two conductors", "design": {"substrate": "ZrSi2", "film": "TaN", "fit": 1}, "method": "One abrupt interface between two stoichiometric slabs in vacuum, at 0 K, with the film strained to the substrate. Indices are on the axes of each space group's standard setting. Each crystal was relaxed beforehand in r²SCAN+rVV10 in VASP. The learned potential PET-MAD ranked its faces and endings, and with D3 chose the arrangement, and but for magnetic metals and some other magnets set the film's thinning and inner displacements and each slab's far face, which DFT holds as they are. r²SCAN+rVV10 in our DFT code (PAW, 480 eV, dipole correction) relaxed up to 6 Å on each side of the interface, and the same atoms of each slab alone, for up to three pairs of endings. The values are those of the pair with the highest work of separation less the cost of its two cuts, which is the potential's less what the bare slabs gain in DFT.", "check_against_measurements": {"summary": "The works were compared with published values for 30 pairs. The 6 pairs of solid elements, whose values rest on estimated surface energies, were 0.27 J/m² off (root mean square), but the 24 of a metal on a carbide, nitride or boride, mostly measured as liquid drops and then raised by 28% (the median by which the solid metals' calculated surface energies exceed their liquids' measured surface tensions), were 1.3 J/m² too high on average, and their differences hardly beat predicting none (1.15 against 1.26 J/m²). The work functions of 41 faces, nearly all of elements, were 0.31 eV off, and 0.11 eV too low on average. Works between other compounds, and the distance, are unchecked. About a fifth of the library was added after this comparison: most of its magnets, ordered alloys and semimetals, every crystal of over 24 atoms, and those with Pr, Nd or a noble gas.", "properties": {"work of separation": {"bar": "missed, with an error in a change of 1.18 J/m², against a bar of 0.45 and 1.44 for predicting no change", "least_change_taken_as_resolved": "1.45 J/m²"}, "contact potential": {"bar": "missed, with an error in a change of 0.41 eV, against a bar of 0.30 and 0.82 for predicting no change", "least_change_taken_as_resolved": "0.45 eV"}}}, "warnings": ["Nothing tests how far the two crystals would react in time, or whether this interface could be grown. Other faces, endings or oxygen contents can give very different values."], "substrate": {"formula": "ZrSi2", "space_group": "Cmcm", "lattice_lengths_A": [3.682, 14.811, 3.664], "face": "(010)", "cells_in_the_ending": 1, "outer_planes_before_relaxing": "Si₂, Zr at 2.1 Å, Si at 2.9 Å", "on_the_relaxed_bare_face": "each element's outermost atom lies at a depth of 0.0 Å for Si and 2.2 Å for Zr", "bare_work_function_eV": 5.45}, "film": {"formula": "TaN", "space_group": "P-62m", "lattice_lengths_A": [5.193, 5.193, 2.905], "face": "(10-11)", "cells_in_the_ending": 1, "outer_planes_before_relaxing": "N, Ta at 0.6 Å, TaN at 1.0 Å, Ta at 1.4 Å", "on_the_relaxed_bare_face": "each element's outermost atom lies at a depth of 0.0 Å for N and 0.6 Å for Ta", "note": "The lattice lengths are the unstrained crystal's, and the bare levels the strained film's.", "bare_work_function_eV": 4.12}, "fit": "2 cells of TaN(10-11) on 4 of ZrSi₂(010), with [1-210] along [101], in 54.0 Å² and 108 atoms; the film is strained by +0.1% and −3.0% in the plane and +1.1% along its normal", "values": {"work_of_separation_J_per_m2": 3.66, "shortest_distance_across_A": 1.75, "contact_potential_eV": -1.33}, "standard_errors": {"work_of_separation_J_per_m2": 0.3, "contact_potential_eV": 0.6, "shortest_distance_across_A": 0.24}, "definitions": {"work_of_separation_J_per_m2": "The energy to part the interface into two relaxed slabs, with the film still strained.", "shortest_distance_across_A": "The shortest distance between an atom of the substrate and one of the film.", "contact_potential_eV": "The film's work function less the substrate's, on the bare faces that join.", "standard_errors": "Rough allowances for tied endings, a field in a slab, charge in r²SCAN's bands or a semimetal's gap on the k-mesh. They aren't statistical, and leave out the method's own error."}, "search": ["the learned potential PET-MAD, with D3's dispersion, relaxed 30 placings of 3 pairs of endings, and has a work of separation of 3.42 J/m² for this one", "ZrSi₂ ends, before relaxing and in one cell of its face, in Si₂, Zr at 2.1 Å, Si at 2.9 Å", "TaN ends, before relaxing and in one cell of its face, in N, Ta at 0.6 Å, TaN at 1.0 Å, Ta at 1.4 Å"], "other_endings": ["in the same DFT with ZrSi₂ ending in Si, Zr at 0.8 Å, Si₂ at 2.9 Å, which ranks 0.49 J/m² behind: contact potential −0.13 eV and work of separation 3.05 J/m², with a bare work function of 4.25 eV for ZrSi₂ and N–Si nearest across (its joined cell's furthest atom, of Si, moved 0.30 Å)", "in the same DFT with ZrSi₂ ending in Zr, Si at 0.8 Å, Si at 2.3 Å, which ranks 0.52 J/m² behind: contact potential −0.22 eV and work of separation 3.13 J/m², with a bare work function of 4.34 eV for ZrSi₂ and N–Zr nearest across (its joined cell's furthest atom, of Si, moved 1.57 Å; less sure, for a rearranged joined cell and a rearranged bare slab)", "another pair of endings ties with the first, in this ranking or in the potential's alone, so its values could have come first"], "bonding": "shortest distance across 1.75 Å (N–Si, the film's atom first); contacts within 1.17 times their covalent radii and 0.7 Å of both atoms' shortest: N–Si 3.7 per nm² at 1.75–1.76 Å, Ta–Si 24.1 per nm² at 2.66–3.21 Å", "structure": {"cell_A": [[3.664, 3.682, 0.0], [-7.327, 7.364, 0.0], [0.0, 0.0, 40.32]], "symbols": "Zr Si Si Zr Si Si Zr Si Si Zr Si Si Zr Si Si Zr Si Si Zr Si Si Zr Si Si Zr Si Si Zr Si Si Zr Si Si Zr Si Si Zr Si Si Zr Si Si Zr Si Si Zr Si Si N Ta Ta N Ta N N Ta Ta N Ta N N Ta Ta N Ta N N Ta Ta N Ta N N Ta Ta N Ta N N Ta Ta N Ta N N Ta Ta N Ta N N Ta Ta N Ta N N Ta Ta N Ta N N Ta Ta N Ta N", "substrate_atoms": 48, "positions_from_the_learned_potential_A": [[-0.92, 3.68, 7.33], [-2.75, 5.52, 7.67], [-0.92, 5.52, 9.36], [-2.75, 3.68, 10.26], [-2.75, 5.52, 12.38], [-0.92, 3.68, 12.38], [-0.92, 5.52, 14.51], [-2.75, 3.68, 15.31], [-0.92, 7.37, 16.83], [-2.74, 5.52, 17.66], [-2.81, 7.34, 19.74], [-0.9, 5.55, 19.68], [-0.92, 7.36, 7.33], [-2.75, 9.2, 7.67], [-4.58, 5.52, 9.36], [-2.75, 7.36, 10.26], [-2.75, 9.21, 12.38], [-0.92, 7.36, 12.38], [-4.58, 5.52, 14.51], [-2.75, 7.36, 15.31], [-4.59, 7.36, 16.83], [-2.77, 9.22, 17.68], [-6.23, 7.42, 19.67], [-4.49, 5.51, 19.76], [-4.58, 7.36, 7.33], [0.91, 1.84, 7.67], [-4.58, 9.2, 9.36], [-6.41, 7.36, 10.26], [0.92, 1.84, 12.38], [-4.58, 7.36, 12.38], [-4.58, 9.21, 14.51], [-6.41, 7.36, 15.31], [2.75, 3.69, 16.83], [0.93, 1.85, 17.65], [1.0, 3.74, 19.72], [-4.6, 9.13, 19.84], [2.74, 3.68, 7.33], [0.91, 5.52, 7.67], [-0.92, 1.84, 9.36], [0.91, 3.68, 10.26], [0.92, 5.52, 12.38], [2.75, 3.68, 12.38], [-0.92, 1.84, 14.51], [0.92, 3.68, 15.31], [-0.91, 3.69, 16.84], [0.93, 5.52, 17.61], [-2.75, 3.54, 19.82], [-0.94, 1.89, 19.71], [0.83, 3.29, 32.99], [-0.97, 3.78, 32.38], [-0.68, 7.09, 32.09], [-1.99, 5.58, 32.19], [1.72, 4.72, 31.72], [-2.57, 3.08, 31.13], [-0.15, 4.34, 30.59], [-2.12, 4.88, 30.03], [0.14, 2.58, 29.65], [2.36, 4.84, 29.64], [0.57, 5.86, 29.23], [-3.63, 4.16, 28.67], [-1.23, 5.43, 28.13], [2.29, 4.13, 27.58], [-0.95, 3.68, 27.17], [1.27, 5.94, 27.17], [-0.52, 6.94, 26.76], [0.78, 3.41, 26.21], [-2.31, 6.51, 25.68], [1.21, 5.2, 25.09], [-2.03, 4.77, 24.72], [0.22, 7.02, 24.71], [0.22, 2.51, 24.31], [-0.31, 4.49, 23.75], [-1.56, 2.0, 23.14], [0.11, 6.33, 22.66], [-3.15, 5.8, 22.16], [0.95, 2.57, 22.36], [-0.82, 3.53, 21.79], [-1.29, 5.53, 21.37], [-4.66, 5.13, 32.99], [-2.81, 9.3, 32.38], [1.16, 1.57, 32.09], [3.5, 3.74, 32.19], [-3.77, 6.56, 31.72], [-4.4, 8.6, 31.13], [-5.64, 6.19, 30.59], [-3.96, 10.4, 30.03], [-1.69, 8.1, 29.65], [-3.13, 6.69, 29.64], [-4.93, 7.7, 29.23], [1.87, 2.32, 28.67], [-6.72, 7.27, 28.13], [-3.2, 5.97, 27.58], [-2.78, 9.2, 27.17], [-4.22, 7.78, 27.17], [1.31, 1.42, 26.76], [-4.71, 5.25, 26.21], [-0.48, 0.98, 25.67], [-4.29, 7.05, 25.1], [-3.85, 10.28, 24.71], [-5.28, 8.87, 24.71], [-1.61, 8.03, 24.32], [-5.8, 6.34, 23.74], [-3.4, 7.55, 23.17], [-5.38, 8.19, 22.65], [2.36, 3.96, 22.06], [-0.89, 8.08, 22.39], [-2.64, 9.04, 21.8], [-6.74, 7.36, 21.32]], "relaxed_positions_A": [[-0.92, 3.68, 7.33], [-2.75, 5.52, 7.67], [-0.92, 5.52, 9.36], [-2.75, 3.68, 10.26], [-2.75, 5.52, 12.38], [-0.92, 3.68, 12.38], [-0.92, 5.52, 14.51], [-2.75, 3.68, 15.31], [-0.92, 7.36, 16.86], [-2.74, 5.52, 17.68], [-2.76, 7.37, 19.81], [-0.91, 5.7, 19.72], [-0.92, 7.36, 7.33], [-2.75, 9.2, 7.67], [-4.58, 5.52, 9.36], [-2.75, 7.36, 10.26], [-2.75, 9.21, 12.38], [-0.92, 7.36, 12.38], [-4.58, 5.52, 14.51], [-2.75, 7.36, 15.31], [-4.58, 7.36, 16.85], [-2.77, 9.22, 17.69], [-6.23, 7.42, 19.72], [-4.53, 5.54, 19.8], [-4.58, 7.36, 7.33], [0.91, 1.84, 7.67], [-4.58, 9.2, 9.36], [-6.41, 7.36, 10.26], [0.92, 1.84, 12.38], [-4.58, 7.36, 12.38], [-4.58, 9.21, 14.51], [-6.41, 7.36, 15.31], [2.75, 3.68, 16.84], [0.92, 1.84, 17.68], [0.99, 3.73, 19.78], [-4.58, 9.14, 19.88], [2.74, 3.68, 7.33], [0.91, 5.52, 7.67], [-0.92, 1.84, 9.36], [0.91, 3.68, 10.26], [0.92, 5.52, 12.38], [2.75, 3.68, 12.38], [-0.92, 1.84, 14.51], [0.92, 3.68, 15.31], [-0.91, 3.68, 16.86], [0.93, 5.52, 17.65], [-2.75, 3.61, 19.83], [-0.93, 1.89, 19.79], [0.84, 3.28, 33.06], [-0.97, 3.77, 32.45], [-0.67, 7.08, 32.17], [-1.98, 5.58, 32.27], [1.73, 4.72, 31.79], [-2.56, 3.07, 31.2], [-0.14, 4.34, 30.66], [-2.12, 4.87, 30.11], [0.15, 2.57, 29.72], [2.37, 4.84, 29.72], [0.58, 5.85, 29.31], [-3.62, 4.15, 28.74], [-1.22, 5.42, 28.21], [2.3, 4.12, 27.65], [-0.94, 3.67, 27.24], [1.28, 5.93, 27.24], [-0.51, 6.94, 26.84], [0.8, 3.4, 26.28], [-2.31, 6.51, 25.76], [1.22, 5.2, 25.17], [-2.02, 4.77, 24.78], [0.21, 7.01, 24.79], [0.23, 2.5, 24.37], [-0.28, 4.49, 23.81], [-1.57, 2.03, 23.25], [0.1, 6.32, 22.73], [-3.14, 5.82, 22.27], [0.96, 2.57, 22.45], [-0.82, 3.54, 21.87], [-1.27, 5.51, 21.43], [-4.65, 5.12, 33.06], [-2.8, 9.29, 32.45], [1.16, 1.56, 32.17], [3.51, 3.73, 32.27], [-3.77, 6.56, 31.79], [-4.39, 8.59, 31.2], [-5.64, 6.18, 30.66], [-3.95, 10.39, 30.11], [-1.68, 8.09, 29.72], [-3.13, 6.68, 29.72], [-4.92, 7.69, 29.31], [1.88, 2.31, 28.74], [-6.71, 7.26, 28.21], [-3.19, 5.96, 27.65], [-2.78, 9.2, 27.24], [-4.21, 7.77, 27.24], [1.32, 1.42, 26.83], [-4.69, 5.24, 26.28], [-0.48, 0.99, 25.75], [-4.28, 7.05, 25.17], [-3.85, 10.3, 24.78], [-5.29, 8.86, 24.79], [-1.6, 8.03, 24.4], [-5.77, 6.34, 23.83], [-3.4, 7.57, 23.27], [-5.39, 8.17, 22.73], [2.36, 3.97, 22.18], [-0.87, 8.08, 22.48], [-2.6, 9.07, 21.92], [-6.74, 7.36, 21.4]], "largest_force_eV_per_A": 0.01}, "run_times": ["structure search with the learned potential PET-MAD and D3 (108 atoms): 164 s on 16 vCPUs (AMD EPYC).", "r²SCAN+rVV10 relaxation of a slab in our DFT code, 7 runs (48 to 108 atoms): 37 to 328 s each on 16 vCPUs (AMD EPYC, Intel Xeon).", "r²SCAN+rVV10 single point of a slab in our DFT code, 7 runs (48 to 108 atoms): 32 to 305 s each on 16 vCPUs (AMD EPYC, Intel Xeon)."]}